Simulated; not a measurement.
{"formula": "MgCrO4", "space_group": "Cmcm", "property": "point defect", "of": {"defect": "Tb on Mg's site"}, "method": {"name": "HSE06 supercell at one k-point, with the atoms held where r²SCAN left them after a search in PBEsol, and corrected for its size, with the 4f electrons of Tb held in the core, as many as Tb³⁺ has", "program": "VASP 6.6.1, with our DFT code for the band gap and the permittivities, and pydefect 0.10.1 for the correction", "known_error": "This sort of defect wasn't checked systematically, but donors' levels deeper than 0.1 eV were 0.3 eV from measured ones on average, and anion vacancies' 0.5 eV; any level at which the 4f shell of Tb gains or loses an electron is missing, and so is any charge that needs one."}, "notes": ["Charges from +1 to −1 were calculated, in a supercell of 96 atoms whose images lie 11.0 Å apart. There, at one mean-value k-point, away from Γ, VASP relaxed eight defect structures with PBEsol, and then, with r²SCAN, the best at each charge that the defect held. A relaxation stops, often at its first step in the second functional, once it is predicted to gain under 4 meV more in the first or 8 meV in the second, and that gain is counted. One that runs out of steps may have up to 50 meV left. The size correction (after Kumagai and Oba) uses a static permittivity of 5.9 to 9.6 by axis.", "Only the nearest neighbours are listed, so longer bonds may be left out.", "In such a compound of Cr, HSE06's gap may be too wide as well as too narrow, and the levels' depths err with it.", "The remaining notes are on the crystal's structure and ground state.", "In a chromate or an alkali metal's vanadate, the gap in r²SCAN can be too wide, as four were by 15 to 23% in our tests."], "caution": "Some of these results are doubtful; see the notes after them.", "structure": {"cell": {"a": 5.485, "b": 8.314, "c": 6.345}, "sites": [["Mg", "4a", 0, 0, 0], ["Cr", "4c", 0, 0.3587, 0.25], ["O", "8f", 0, 0.2467, 0.0438], ["O", "8g", 0.2479, 0.973, 0.25]], "relaxed_in": "r²SCAN", "starting_structure": "a calculated one from the Materials Project"}, "values": {"host_band_gap_eV": 3.78, "stable_charges": [1, 0], "further_charges_may_be_stable": true, "transition_levels": [{"charges": "+1/0", "above_valence_band_eV": 2.68, "below_conduction_band_eV": 1.11}]}, "ground_state": {"method": "r²SCAN", "program": "our DFT code", "energy_above_hull_meV_per_atom": 0, "magnetic_order": "none"}, "notes_on_the_results": {"notes": ["VASP then ran HSE06 on two of the defect's structures and on the perfect cell, with the atoms held. Those are the states that were stable in r²SCAN or might become so, and the hybrid hasn't tested any other charge. The valence-band top is the perfect cell's highest level, moved by r²SCAN's step from its k-point to the true top, and the gap of 3.8 eV is HSE06's by our DFT code.", "As the Fermi level rises through the gap, the defect's charge goes from +1 to 0. (+1/0) lies 2.68 eV above the valence-band top and 1.11 eV below the conduction-band bottom. No negative state was found to be stable in the gap (but no starting structure put a second electron into the first one's distortion).", "Counting from the valence-band top, the study from r²SCAN's energies, in the same gap, has (+1/0) at 2.50 eV. That study's energy at a charge of 0 isn't plain r²SCAN's, whose self-interaction tends to spread a carrier. The trapped electron's energy is taken from its orbital, as calculated in the same structure without that carrier.", "At a charge of +1, it has 6 O at 2.24 Å, where Mg had 6 O at 2.07 to 2.10 Å. At a charge of 0, with one unpaired electron and 84% of the atoms' spin on one Cr, it has 7 O at 2.17 to 2.51 Å, where Mg had 6 O at 2.07 to 2.10 Å, and lies 0.5 Å off the site.", "At a charge of 0, HSE06 leaves a force of 0.9 eV/Å, net of any in the perfect cell, on an atom, so that state might gain up to some tenths of an eV by relaxing. With self-interaction taken out, the study in r²SCAN traps an electron 1.28 eV from the conduction-band bottom, at a charge of 0. Methods can differ by half an eV or more on such a carrier, even on one structure.", "The 4f electrons of Tb are held in the core, so any band edge, level or trapping that they would bring is left out. At a charge of −1 the extra electrons spread widely from each of the search's usual starting structures that settled in PBEsol, whose conduction band lies too low. So four distorted starting structures were relaxed again at a k-point where that band lies 0.13 eV higher. None gave a settled structure with those electrons localised in the gap. A DX centre isn't ruled out."]}, "run_times": {"this_property": ["Our DFT code, r²SCAN single point (12 atoms, 60 k-points): 5 s on 4 vCPUs (AMD EPYC).", "Our DFT code, HSE06 single point with band energies (12 atoms, 84 k-points, bands at 1 k-point): 33 s on 16 vCPUs (AMD EPYC).", "Our DFT code, r²SCAN single point with band energies (12 atoms, 180 k-points, bands at 4 k-points): 7 s on 4 vCPUs (AMD EPYC).", "Our DFT code, r²SCAN DFPT Γ-point phonons, permittivity and Born charges with their ground state (12 atoms, 128 k-points, further k-points of its own for the field's response): 27 s on 16 vCPUs (AMD EPYC).", "pydefect, finite-size charge corrections, 12 runs: 2 s each on 4 vCPUs, summing to 24 s.", "Its runs, timed or not, include those on the perfect crystal, and the semilocal search for the defect's structures."]}}